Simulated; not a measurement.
{"formula": "ZrSiS", "space_group": "P4/nmm", "property": "pair of antisites", "of": {"defect": "Si and Zr on each other's sites", "charge": 0}, "method": {"name": "r²SCAN supercell, relaxed in a fixed cell", "program": "dft", "known_error": "It wasn't checked against measurement; in our tests larger cells changed it by up to 0.52 eV, and may change it by more where the two atoms aren't neighbours or leave their sites."}, "notes": ["Two nearby atoms of unlike elements, from among Si and Zr, were exchanged in a supercell of 48 atoms that repeats every 10.0 Å, and all atoms were relaxed in the fixed cell."], "values": {"energy_to_exchange_two_nearby_atoms_eV": 5.16}, "structure": {"origin_choice": 2, "cell": {"a": 3.549, "c": 8.146}, "sites": [["Zr", "2c", 0.25, 0.25, 0.2684], ["Si", "2a", 0.75, 0.25, 0], ["S", "2c", 0.25, 0.25, 0.6228]], "relaxed_in": "r²SCAN", "starting_structure": "a measured one from the Crystallography Open Database"}, "ground_state": {"method": "r²SCAN", "program": "dft", "energy_above_hull_meV_per_atom": 0, "magnetic_order": "none"}, "notes_on_the_results": {"notes": ["The pair is Si–Zr (2.82 Å), whose exchange takes 5.16 eV.", "The mean distance to the atoms that were nearest to each site goes from 2.51 to 2.75 Å with Zr on Si's site (4 Si, which end at 2.62 to 2.87 Å) and from 2.76 to 2.81 Å with Si on Zr's site (1 Zr, 3 Si and 5 S, which end at 2.20 to 3.30 Å). Those atoms are each site's nearest before the swap, and needn't be so afterwards. The distances that shorten by 0.4 Å or more, to under 3.6 Å, are 1 Si–Zr from 3.55 to 2.78 Å, 2 S–Zr from 3.55 to 2.72 Å, 2 S–Si from 2.66 to 2.20 Å and 1 Si–Si from 2.82 to 2.41 Å. In all, 1 Si and 1 Zr move by 0.9 to 1.0 Å.", "A learned potential (PET-OMat) gave DFT its first guess, and found no other low minimum by pushing the atoms around this pair, leaving aside any in which it goes back."]}, "run_times": {"this_property": ["The learned potential PET-OMat, relaxations of a supercell with an antisite pair (48 atoms, 1 defect position): 25 s on 16 vCPUs (AMD EPYC).", "r²SCAN relaxation in a fixed cell, 2 runs (48 atoms, 3×3×3 k-mesh): 28 s (4 steps) and 29 s (6 steps) on 16 vCPUs (AMD EPYC).", "r²SCAN single point, 3 runs (48 atoms): from 34 s (3×3×3 k-mesh, spin-polarised) to 85 s (200 k-points) on 16 vCPUs (AMD EPYC), summing to 2.7 min.", "r²SCAN single point, 2 runs (6 atoms): 7 s (216 k-points) and 13 s (1,600 k-points) on 4 vCPUs (AMD EPYC).", "Together these used 66 vCPU-minutes.", "Its runs, timed or not, include those on the perfect crystal."]}}